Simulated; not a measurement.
{"formula": "Ti3VC3", "space_group": "Cmcm", "property": "magnetic moments under pressure", "method": {"name": "r²SCAN, from cells of slightly less and more volume with the shape and atoms relaxed, at 0 K", "program": "dft", "known_error": "In our tests of r²SCAN on three strongly magnetic metals, the net moment's fall with pressure was within 12% of the measured one in two of them, but three times too small in YFe₂, and in 29 crystals whose d ln m/d ln V was 1 or more, another meta-GGA found no magnetic order in half, and typically differed by a factor of two in the rest."}, "notes": ["The remaining notes are on the crystal's structure and ground state.", "r²SCAN can give a metal moments that are too large, or that the real one lacks, and can choose the wrong order."], "structure": {"cell": {"a": 8.284, "b": 8.668, "c": 4.35}, "sites": [["Ti", "4c", 0, 0.1135, 0.25], ["Ti", "8g", 0.2472, 0.3763, 0.25], ["V", "4c", 0, 0.6468, 0.25], ["C", "4c", 0, 0.8731, 0.25], ["C", "8g", 0.2391, 0.6243, 0.25]], "relaxed_in": "r²SCAN", "starting_structure": "a calculated one from the Alexandria database"}, "values": {"log_moment_slope_with_log_volume": 3.26, "hydrostatic_bulk_modulus_GPa": 213}, "ground_state": {"method": "r²SCAN", "program": "dft", "energy_above_hull_meV_per_atom": 78, "magnetic_order": "antiferromagnetic"}, "notes_on_the_results": {"notes": ["With 2% less and more volume (steps of 0.02 in ln V), and the shape and atoms relaxed, in the same magnetic order, the pressure changes by +4.44 and −4.08 GPa, which is a bulk modulus of 213 GPa. Each 1% of volume changes a by 0.31%, b by 0.37% and c by 0.33%.", "The integral of the spin density's size, which is 0.13 μB per atom, changes by −6.17% when squeezed and by +6.85% when stretched, so d ln m/d ln V is 3.26."]}, "run_times": {"this_property": ["r²SCAN relaxation in a fixed cell, 6 runs (14 atoms, 600 k-points, spin-polarised): from 55 s (3 steps) to 1.9 min (5 steps) on 16 vCPUs (AMD EPYC), summing to 7.5 min."]}}